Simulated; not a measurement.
{"formula": "Mn3O4", "space_group": "I4_1/amd", "property": "how the gap and the moments change with volume and pressure", "method": {"name": "a calculation under pressure, starting from the crystal as relaxed in PBEsol", "program": "our DFT code", "run_in": "PBEsol", "as_run": ["Our DFT code calculated the response to pressure, in PBEsol."], "in_general": "The crystal is held at 2% less and more volume, or 1% if its gap is narrow, with its shape and atoms relaxed, in the ground state's own method and magnetic order. The gap is that method's own, and not a hybrid's. No slope counts where the two sides differ widely, as when another band edge or spin state takes over. Our DFT code or VASP gives each cell's forces, stress, moments and levels. Our DFT code relaxes the atoms, and our own scripts do so for VASP, whose stress they correct for its cutoff. They also choose the cells and take differences."}, "values": {"gap's_slope_with_the_logarithm_of_the_volume_in_eV": 3.29, "gap's_slope_with_pressure_in_meV_per_GPa": -25.4, "least_direct_gap's_slope_with_the_logarithm_of_the_volume_in_eV": 3.31, "growth_of_the_moments_for_1%_more_volume_in_%": 0.38, "bulk_modulus_under_hydrostatic_pressure_in_GPa": 129}, "structure": {"origin_choice": 2, "cell": {"a": 5.687, "c": 9.299}, "sites": [["Mn", "4a", 0, 0.75, 0.125], ["Mn", "8d", 0, 0, 0.5], ["O", "16h", 0, 0.0246, 0.2558]], "relaxed_in": "PBEsol", "starting_structure": "a measured one from the Crystallography Open Database"}, "notes_on_the_results": {"notes": ["Our DFT code calculated the response to pressure, in PBEsol.", "Under pressure: with 2% less and more volume (steps of 0.02 in ln V), and the shape and atoms relaxed, in the same magnetic order, the pressure changes by +2.73 and −2.44 GPa, which is a bulk modulus of 129 GPa. Each 1% of volume changes a by 0.20% and c by 0.59%.", "The PBEsol gap changes by −67 meV when squeezed and by +65 meV when stretched, so dE/d ln V is 3.29 eV and dE/dP is −25.4 meV per GPa.", "The least direct gap changes by −67 meV when squeezed and by +66 meV when stretched, so its dE/d ln V is 3.31 eV and its dE/dP is −25.6 meV per GPa.", "The integral of the spin density's size, which is 1.69 μB per atom, changes by −0.81% when squeezed and by +0.72% when stretched, so d ln m/d ln V is 0.38."]}, "run_times": {"this_calculation": ["Our DFT code, PBEsol relaxation in a fixed cell, 8 runs (14 atoms, 245 k-points, spin-polarised): from 41 s (3 steps) to 3.7 min (5 steps) on 16 vCPUs (Intel Xeon), summing to 13 min.", "Our DFT code, PBEsol single point with band energies, 3 runs (14 atoms, 245 k-points, bands at 79 k-points, spin-polarised): 51 to 84 s each on 16 vCPUs (Intel Xeon), summing to 3.6 min.", "Together these used 4.4 vCPU-hours."]}}